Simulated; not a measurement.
{"formula": "Y4Hf3O12", "space_group": "P-1", "property": "surface energy and band edges", "of": {"face": "(0 0 1)", "termination": "2 O, with Hf at 0.20 Å beneath it as cut"}, "method": {"name": "r²SCAN on a slab, with HSE06 for the band edges that are marked so", "program": "dft", "known_error": "In our tests on ten faces, ionisation energies were on average 0.4 eV off in HSE06 and 0.8 in r²SCAN, and up to 1.1 and 1.7 too low (MgO), and seven faces' affinities 0.3 and 0.4 eV off on average, and up to 0.9 and 1.2; the surface energy is untested."}, "notes": ["The band edges are the crystal's own, and leave out the face's states in the gap.", "The cut breaks 9.9 Hf–O (2.08 to 2.10 Å) and 9.9 Y–O (2.35 to 2.37 Å) bonds per nm², for the two new faces together.", "The slab is bare and stoichiometric. A learned potential (PET-OMat) chose its cut and starting positions, from which r²SCAN relaxed it, with its middle held. A reconstruction may have been missed.", "The values leave out spin–orbit coupling.", "The remaining notes are on the crystal's structure and ground state.", "The gap in r²SCAN is typically 20 to 30% too narrow, by our tests."], "caution": "The crystal's structure or ground state is in some doubt; see the notes after the results.", "structure": {"cell": {"a": 6.336, "b": 6.432, "c": 12.714, "alpha": 99.26, "beta": 99.21, "gamma": 99.31}, "sites": [["Y", "2i", 0.1139, 0.1332, 0.4016], ["Y", "2i", 0.1909, 0.3888, 0.6822], ["Y", "2i", 0.2045, 0.3902, 0.1815], ["Y", "2i", 0.358, 0.6951, 0.9483], ["Hf", "2i", 0.1073, 0.1426, 0.9055], ["Hf", "2i", 0.3525, 0.6708, 0.4476], ["Hf", "2i", 0.4911, 0.9929, 0.7467], ["O", "2i", 0.0647, 0.8337, 0.9622], ["O", "2i", 0.0698, 0.4129, 0.8426], ["O", "2i", 0.0916, 0.8182, 0.4615], ["O", "2i", 0.0952, 0.4338, 0.343], ["O", "2i", 0.1796, 0.0545, 0.7165], ["O", "2i", 0.1851, 0.0328, 0.2039], ["O", "2i", 0.3132, 0.402, 0.028], ["O", "2i", 0.3287, 0.423, 0.534], ["O", "2i", 0.4223, 0.076, 0.9046], ["O", "2i", 0.4263, 0.7005, 0.2944], ["O", "2i", 0.4273, 0.6835, 0.7783], ["O", "2i", 0.476, 0.1161, 0.4106]], "relaxed_in": "r²SCAN", "starting_structure": "a guess, made by putting other elements into another crystal's structure, and relaxing or resizing it with learned potentials", "slab": {"atoms": 76, "thickness_A": 24.6, "surface_cell": {"a": 6.34, "b": 6.43, "gamma": 99.3}}}, "values": {"surface_energy_J_per_m2": 1.4, "ionisation_energy_eV": 7.07, "electron_affinity_eV": 2.02, "ionisation_energy_hse06_eV": 7.8, "electron_affinity_hse06_eV": 1.69, "gap_at_face_eV": 4.48, "filled_surface_states_above_valence_top_eV": 0.57, "tensile_surface_stress_averaged_over_directions_N_per_m": -1.6, "outer_atoms_move_out_from_slab_middle_A": {"O": -0.03}}, "ground_state": {"method": "r²SCAN", "program": "dft", "energy_above_hull_meV_per_atom": 10, "magnetic_order": "none"}, "notes_on_the_results": {"notes": ["Relaxing forms new Hf–O bonds of 2.10 Å in place of severed ones.", "The remaining notes are on the crystal's structure and ground state.", "The crystal lies 10 meV per atom above another structure of this formula, one from our own calculations in space group P-1 too but with its atoms arranged differently."]}, "run_times": {"this_property": ["The learned potential PET-OMat, first guess at the structure, which DFT may not use (38 atoms): 11 s on 4 vCPUs (AMD EPYC).", "The learned potential PET-OMat, screening and relaxations of candidate slabs, 4 runs: from 88 s (at most 128 atoms, 1 face) to 8.1 min (at most 128 atoms, 12 faces) on 16 vCPUs, summing to 17 min.", "r²SCAN relaxation in a fixed cell, 8 runs (cell with vacuum): from 21 s (38 atoms, 9 k-points, 7 steps) to 2.8 min (228 atoms, 2 k-points, 5 steps) on 16 vCPUs, summing to 10 min.", "r²SCAN single point, 14 runs: from 14 s (76 atoms, 2 k-points, cell with vacuum) to 3.6 min (228 atoms, 6 k-points, cell with vacuum) on 16 vCPUs, summing to 12 min.", "r²SCAN single point (38 atoms, 4 k-points, cell with vacuum): 23 s on 4 vCPUs (AMD EPYC).", "r²SCAN single point with band energies, 5 runs: from 12 s (38 atoms, 18 k-points, bands at 1 k-point) to 9.0 min (228 atoms, 6 k-points, bands at 14 k-points, cell with vacuum) on 16 vCPUs, summing to 15 min.", "r²SCAN single point with band energies (38 atoms, 12 k-points, bands at 1 k-point): 22 s on 4 vCPUs (AMD EPYC).", "HSE06 single point with band energies (38 atoms, 12 k-points, bands at 6 k-points): 51 s on 16 vCPUs (Intel Xeon).", "HSE06 single point, 4 runs (cell with vacuum): from 31 s (38 atoms, 4 k-points) to 6.5 min (152 atoms, 2 k-points) on 16 vCPUs (AMD EPYC), summing to 9.8 min.", "Together these used 17 vCPU-hours.", "These runs were for 4 cuts of its faces together."]}}